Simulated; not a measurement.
{"formula": "Tl2ZnNp3O12", "space_group": "P-1", "property": "magnetic ground state among collinear orders", "method": {"name": "r²SCAN+U (U = 1 eV on Np)", "program": "dft", "known_error": "Our tests don't give its error for the magnetic order of a compound of Np or Pu, and it can choose the wrong order, or give one to a crystal that really has none."}, "notes": ["The moments are spins alone, and a site's is that within a sphere whose radius is about 0.4 of its atom's shortest bond.", "A label such as Np3 counts that element's sites, in the structure's order.", "The values with spin–orbit coupling rest on a further run, with no atom moved and the spins started along c. All the others leave it out. A small change in an actinide's spin doesn't show that the coupling matters little.", "The moments on neptunium are the spins alone, without the orbital moment, which opposes the spin and is usually as large or larger. The real moments on neptunium, and their order, may be quite different, or they may vanish.", "With spin–orbit coupling a gap in r²SCAN+U is usually too narrow, so it needn't be nearer the real one than the gap without.", "With a U, an order of the f orbitals can distort a crystal far more than it really does."], "caution": "Some of these results are doubtful; see the notes after them.", "values": {"magnetic_order": "ferromagnetic", "kind_of_order_is_decided_in_this_method": false, "net_moment_μB_per_formula_unit": 1.0, "magnetisation_T": 0.036, "site_moments_μB": {"Np3": 0.94, "O5": -0.05, "O6": -0.05}, "with_spin_orbit": {"sizes_of_spin_moments_μB": {"Np": {"from": 0.0, "to": 0.87}}, "net_spin_moment_μB_per_formula_unit": 0.94}, "without_it_on_the_same_k_points": {"sizes_of_spin_moments_μB": {"Np": {"from": 0.0, "to": 0.94}}, "net_spin_moment_μB_per_formula_unit": 1.0}, "list_of_orders": [{"order": "parallel spins", "energy_meV_per_magnetic_atom": 0}, {"order": "spins opposed in all of the Np3–Np3 pairs at 7.38 Å, all at 7.41 Å and all at 7.48 Å", "energy_meV_per_magnetic_atom": 0.0}, {"order": "spins opposed in all of the Np3–Np3 pairs at 7.38 Å, all at 7.41 Å and none at 7.48 Å", "energy_meV_per_magnetic_atom": 0.1}, {"order": "spins opposed in none of the Np3–Np3 pairs at 7.38 Å, none at 7.41 Å and all at 7.48 Å", "energy_meV_per_magnetic_atom": 0.1}]}, "structure": {"cell": {"a": 7.383, "b": 7.407, "c": 7.484, "alpha": 64.69, "beta": 64.68, "gamma": 64.88}, "sites": [["Tl", "2i", 0.4879, 0.6661, 0.7044], ["Zn", "1a", 0, 0, 0], ["Np", "1b", 0, 0, 0.5], ["Np", "1c", 0, 0.5, 0], ["Np", "1d", 0.5, 0, 0], ["O", "2i", 0.0576, 0.0592, 0.6828], ["O", "2i", 0.0692, 0.6828, 0.0534], ["O", "2i", 0.074, 0.6631, 0.705], ["O", "2i", 0.2981, 0.9372, 0.3424], ["O", "2i", 0.3109, 0.9472, 0.9315], ["O", "2i", 0.336, 0.3104, 0.9445]], "relaxed_in": "r²SCAN+U (U = 1 eV on Np)", "starting_structure": "a calculated one from the Alexandria database"}, "ground_state": {"method": "r²SCAN+U", "program": "dft", "energy_above_hull_meV_per_atom": 99}, "notes_on_the_results": {"notes": ["By their coarse meshes of k-points, the list's energies can be several meV off.", "The crystal's relaxation moved far from the starting structure.", "The crystal's relaxation began in space group R-3m with 18 atoms in the primitive cell, and didn't keep that symmetry.", "The magnetic order is undecided, since the lowest states are too close to rank with confidence. One of them has opposed spins and no net moment, and the values are for another. The spins lie 7.4 Å or more apart and hardly couple, so they would be paramagnetic at all but the lowest temperatures.", "This is the lowest state found from nine collinear starts. The list's distances and energies, per magnetic atom, are from rougher runs with fewer k-points, on the structure relaxed from parallel spins. With the full k-points, and relaxed only where that promised a gain, the best other state lies within 0.1 meV per magnetic atom of it. In the rougher runs, an opposed order at +0.2 meV per magnetic atom has a gap in r²SCAN+U that is 0.05 eV wider than parallel spins'. The list leaves out further states, from +0.1 up. The atoms that count as magnetic here are 1/3 of the Np.", "The electrons with a U may settle in several states, and this is the lowest that a search found in this cell. The orbitals with a U have less symmetry than the starting structure, and the atoms were free to follow."]}}